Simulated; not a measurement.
{"formula": "KNiOs2O8", "space_group": "C2/m", "property": "orbital make-up of the electronic states", "method": {"name": "r²SCAN+U (U = 2.4 eV on Ni), with Löwdin's projections of the states", "program": "our DFT code", "known_error": "In our tests on eleven compounds of Cr to Ni, VASP's U, which acts on other orbitals than our DFT code's, gave the d states 1 to 9 points more of the valence edge, in one made the lowest empty state another band's, and moved the d states' centre up by up to 0.4 eV and the anion's p down by up to 0.6 in the five where those were compared, while another choice of orbitals often changes a share by 10 to 60% of itself."}, "notes": ["Our DFT code projects the states on free atoms' orbitals, made orthogonal by Löwdin's method, and our own script averages over energy, so counts and shares are approximate.", "A shell's centre is the mean energy of the middle 80% of its filled states, over all its element's atoms, and its marks are the means around their 10% and 90% points. Its count includes its share of the bonds, so a formally empty shell has one too.", "What a shell has below the lowest energy that is counted, as in the 2s bands of N, O and F, is left out, so its count can be short.", "Energies are from the Fermi level, and states are counted down to −12 eV, or −17 for K 3p. A shell may have gaps between its marks, so its centre is a mean and needn't be a level. Weight in a distant band can pull a mark far out, and the centre too.", "The U lowers the filled states of the shell that it acts on and raises the empty ones, so these figures depend on its size.", "Densities of states are of both spins, and are converged to about 5%, except beside narrow peaks and in dips. Those at the Fermi level are averaged over about 0.1 eV, so beside a steep edge they take in its tail.", "The empty d shell of K isn't projected on, though those of Ca, Sr and Ba are. So the other atoms' figures take in part of that weight, and can read up to about a fifth higher than they would beside one of those three.", "The rest of the states lies in shells that aren't named, such as most elements' outer s, or in no orbital, as between the atoms. Most metals' empty p shells aren't projected on, so their neighbours' counts and shares take in part of that weight.", "These states are calculated without spin–orbit coupling, which would split Os 5d.", "The remaining notes are on the crystal's structure and ground state.", "The magnetic orders were compared without spin–orbit coupling, which is strong on Os, and can change which is lowest.", "r²SCAN+U can choose the wrong magnetic order, or give one to a crystal that really has none."], "caution": "The crystal's structure or ground state is in some doubt; see the notes after the results.", "values": {"filled_shells": {"K 3p": {"electrons_per_atom": 6.0, "centre_eV": -13.52, "lower_mark_eV": -13.6, "upper_mark_eV": -13.4}, "Ni 3d": {"electrons_per_atom": 8.2, "centre_eV": -4.11, "lower_mark_eV": -6.9, "upper_mark_eV": -2.5}, "Os 5d": {"electrons_per_atom": 5.0, "centre_eV": -6.57, "lower_mark_eV": -8.2, "upper_mark_eV": -1.3}, "O 2p": {"electrons_per_atom": 4.8, "centre_eV": -4.96, "lower_mark_eV": -7.9, "upper_mark_eV": -2.5}}, "states_at_the_fermi_level_per_eV_per_atom": 0.15, "mean_states_per_eV_per_atom_in_ranges_from_the_fermi_level": {"−1.5 to 0 eV": 0.17, "−0.3 to 0 eV": 0.15, "0 to 0.3 eV": 0.28, "0 to 1.5 eV": 0.28}, "shares_at_the_fermi_level_percent": {"O 2p": 51, "Os 5d": 41, "Ni 3d": 5, "the rest": 3}, "states_at_the_fermi_level_per_eV_per_atom_of_its_element": {"Ni 3d": 0.087, "Os 5d": 0.36, "O 2p": 0.11}}, "structure": {"cell": {"a": 8.074, "b": 6.146, "c": 7.015, "beta": 109.18}, "sites": [["K", "2a", 0, 0, 0], ["Ni", "2c", 0, 0, 0.5], ["Os", "4i", 0.4454, 0, 0.7546], ["O", "4i", 0.2499, 0, 0.5383], ["O", "4i", 0.3424, 0, 0.9486], ["O", "8j", 0.0362, 0.2509, 0.713]], "relaxed_in": "r²SCAN+U (U = 2.4 eV on Ni)", "starting_structure": "a calculated one from the Alexandria database"}, "ground_state": {"method": "r²SCAN+U", "program": "our DFT code", "energy_above_hull_meV_per_atom": 97, "magnetic_order": "antiferromagnetic"}, "notes_on_the_results": {"notes": ["Within 1.5 eV of the Fermi level the density of states, per eV and atom and averaged over about 0.1 eV, is highest (0.78) at +0.75 eV. It stays above half of that from +0.58 to +0.97 eV. Unaveraged, it is under 0.002, as in a gap or a very light band, from about −1.98 to −0.98 eV.", "The remaining notes are on the crystal's structure and ground state.", "The electrons with a U may settle in several states, and this is the lowest that a search found in this cell.", "The crystal comes out as a metal with its U, which suits insulators: a U favours moments, and an order of charges or orbitals that would open a gap can be missed.", "Spin–orbit coupling takes the ground state's density of states at the Fermi level from 0.15 to 0.18 per eV per atom."]}, "run_times": {"this_property": ["Our DFT code, r²SCAN+U single point with density of states (24 atoms, 8×8×8 k-mesh, 14×14×14 k-mesh for the density of states, spin-polarised): 6.8 min on 16 vCPUs (Intel Xeon)."]}}